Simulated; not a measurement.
{"series": "The resistivity of foreign atoms between the sites of TiSi", "what_changes": "the foreign element", "about": "These values are gathered from the members' own records, and the series may have further members that aren't given here. A pair of members is compared in the methods that have both. The methods disagree on it if two put it in opposite orders, each by more than any stated margin, and it's otherwise too close to tell if one is within that margin. Signs are counted likewise. A percentage is null where the mean size is within the margin. Agreement between methods doesn't show that they're right.", "quantities": [{"quantity": "the added resistivity in the dilute limit, in µΩ·cm per at.%, as a mean over directions", "methods_and_checks": ["The cold residual resistivity of a lone relaxed defect, by plane-wave PAW DFT, with no spin–orbit coupling. This method passed its lab check on elemental metals. The main method differed from the measured residual resistivities of 67 solutes and vacancies, in 12 elemental metals, by 30% on average, where our limit for passing is 35%. The 6 vacancies were off by a factor of 1.6 on average (5 too high), and the 12 solutes in cobalt by a factor of 1.6 on average (11 too low). The worst was a magnetic solute, too low by a factor of 4.9 in r²SCAN, but within a quarter in three other functionals. The main method differed from 6 less certain values, among them Ru's only two, by a factor of 2.3 on average. We found no measurement for Rh, Ir or a compound."], "members": [{"member": "H", "note": "Defects add very much in this crystal, as they do in semimetals. The value is only the slope at vanishing concentration, with the pure, cold crystal's Fermi level. A whole at.% would shift and blur the bands, and may add far less, as it may at room temperature. The small cell's value is 20% higher, so the large one's may not have converged. In LAK the program warns that the defect's disturbance fills the supercell.", "r²SCAN": 4.99, "PBEsol": 4.77, "RPBE": 5.01, "LAK": 5.14}, {"member": "B", "note": "Defects add very much in this crystal, as they do in semimetals. The value is only the slope at vanishing concentration, with the pure, cold crystal's Fermi level. A whole at.% would shift and blur the bands, and may add far less, as it may at room temperature.", "r²SCAN": 28.6, "PBEsol": 29.7, "RPBE": 29.5, "LAK": 29.5}, {"member": "C", "note": "Defects add very much in this crystal, as they do in semimetals. The value is only the slope at vanishing concentration, with the pure, cold crystal's Fermi level. A whole at.% would shift and blur the bands, and may add far less, as it may at room temperature. Another form lies within 0.04 eV, and may be the real one.", "r²SCAN": 32.7, "PBEsol": 32.0, "RPBE": 33.1, "LAK": 34.8}, {"member": "N", "note": "Defects add very much in this crystal, as they do in semimetals. The value is only the slope at vanishing concentration, with the pure, cold crystal's Fermi level. A whole at.% would shift and blur the bands, and may add far less, as it may at room temperature.", "r²SCAN": 79.9, "PBEsol": 73.2, "RPBE": 76.4, "LAK": 82.9}, {"member": "O", "note": "Defects add very much in this crystal, as they do in semimetals. The value is only the slope at vanishing concentration, with the pure, cold crystal's Fermi level. A whole at.% would shift and blur the bands, and may add far less, as it may at room temperature.", "r²SCAN": 44.8, "PBEsol": 43.5, "RPBE": 43.5, "LAK": 43.9}, {"member": "F", "note": "Defects add very much in this crystal, as they do in semimetals. The value is only the slope at vanishing concentration, with the pure, cold crystal's Fermi level. A whole at.% would shift and blur the bands, and may add far less, as it may at room temperature.", "r²SCAN": 37.5, "PBEsol": 39.2, "RPBE": 40.4, "LAK": 38.3}, {"member": "P", "note": "Defects add very much in this crystal, as they do in semimetals. The value is only the slope at vanishing concentration, with the pure, cold crystal's Fermi level. A whole at.% would shift and blur the bands, and may add far less, as it may at room temperature.", "r²SCAN": 108.0, "PBEsol": 101.0, "RPBE": 106.0, "LAK": 112.0}], "agreement": {"margin": 0.1, "all methods": {"on_each_member's_sign": {"agree": 7, "disagree": 0}, "on_each_pair's_order": {"agree": 21, "disagree": 0}}, "PBEsol against r²SCAN": {"on_each_member's_sign": {"agree": 7, "disagree": 0}, "on_each_pair's_order": {"agree": 21, "disagree": 0}, "mean_difference": -1.87, "mean_absolute_difference_as_percent_of_the_mean_size": 5.6, "mean_absolute_difference_in_changes_between_members_as_percent_of_their_mean_size": 10.1}, "RPBE against r²SCAN": {"on_each_member's_sign": {"agree": 7, "disagree": 0}, "on_each_pair's_order": {"agree": 21, "disagree": 0}, "mean_difference": -0.369, "mean_absolute_difference_as_percent_of_the_mean_size": 3.3, "mean_absolute_difference_in_changes_between_members_as_percent_of_their_mean_size": 6.3}, "LAK against r²SCAN": {"on_each_member's_sign": {"agree": 7, "disagree": 0}, "on_each_pair's_order": {"agree": 21, "disagree": 0}, "mean_difference": 1.44, "mean_absolute_difference_as_percent_of_the_mean_size": 3.5, "mean_absolute_difference_in_changes_between_members_as_percent_of_their_mean_size": 5.1}}}]}